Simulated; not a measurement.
{"what": "The passage of one Ga atom through monolayer 1H-WSe₂ with one Se vacancy in the upper face.", "series": ["Metals through monolayer 1H-WSe₂ with one Se vacancy in the upper face (the metal changes)", "Ga through openings in monolayer 1H-WSe₂ (the opening changes)", "Ga through sheets with one chalcogen vacancy in the upper face (the sheet changes)"], "method": "Plane-wave PAW DFT in our DFT code, with a smooth cutoff about 450 eV, Gaussian smearing of 0.01 eV, a dipole correction and a search for lower electronic states at each minimum and top. Structures, and every value that names no other method, are from r²SCAN+rVV10 on Γ alone, at its own lattice constant. The values of HSE06+rVV10, rev-vdW-DF2, RPBE are single points at those structures, and not their own minima or saddles. HSE06's rVV10 has our DFT code's own fitted damping. RPBE has no dispersion. Each value under energies includes the change that r²SCAN+rVV10 gave on a Γ-centred 3×3 k-mesh. The periodic cell is neutral, with one guest, and the sheet free-standing, with no substrate, metal film or field. Energies are static, with no zero-point or thermal terms, and with collinear spin and no spin–orbit coupling.", "search": "The learned potential PET-MAD-S 1.6 proposed the structures: it dropped the atom on up to ten spots of each face (or of one, where they're alike) and put it at 16 random places in the sheet, all within 2.5 Å of the defect's middle, and relaxed 11 ways through, of which 2 had their minima relaxed in DFT. The minima and tops given here were then relaxed in r²SCAN+rVV10, with every atom free and the cell fixed, the tops by a climbing elastic band. The atom was also dropped into the widest channel in r²SCAN+rVV10 itself. The path is the lowest over all those hops, which may be joined through copies by symmetry. Hops that looked far lower than the highest weren't climbed. No path was tried on which the atom stays behind in place of one of the sheet's, so a lower route may exist. The landings and the path were chosen on the coarser k-mesh. In choosing the deepest minimum, one more within 0.15 eV of the lowest was also compared on the finer one.", "lab_check": "The barriers are unchecked, as we found no measured one for a metal's passage through a known opening. Against related measurements, mostly on supported sheets or bulk crystals, r²SCAN+rVV10 missed two of our marks. Taking a top under the free atom's energy plus 0.3 eV as passable, it gave 4 of 5 reported outcomes (3 of them inferred with DFT's help), but not the only one that was blocked, Au at bilayer silica. For K on graphene it gave a binding 46% (0.46 eV) stronger, and a height just over 7% lower, than those on graphite, against marks of 25% and 7%. It met our marks on 6 bond lengths in graphene's holes (1.2% off on average; 4 are EXAFS fits of N-doped carbon powders) and on adatoms' sites and magnetism (5 of 6 right, but not Co's site).", "known_errors": "The search can miss a lower path or minimum. A second one, with other random starts and twice the effort, moved 5 of 58 random cases' barriers by over 0.1 eV: one down by 0.4 eV (53%), and four up by 8 to 14%. Another learned potential led DFT to a barrier over 0.1 eV lower in 2 of 27 (by 4 to 5%), and to such a deeper minimum in 1 of 28 (by 7% of its binding). Cells about twice as large moved 10 barriers by 0.05 eV on average (1.5% of their mean, but 45% of the smallest), and their binding energies by up to 7%, though the cases that depend most on the k-mesh weren't among them. In 4 cases VASP, on the same structures, differed by up to 0.02 eV in the barrier (at most 8%) and up to 0.13 eV in the binding energy (29% of that one).", "definitions": "A minimum counts if the guest has pulled none of the sheet's atoms from its place and lies within 3.3 Å of the defect's axis, or else only where no other was found. A landing is the lowest such one that an atom dropped from that side relaxed into, which can lie within the sheet, or at which the proposed paths stopped at over 2.2 Å from the middle on that side, if the way from there has the same top. A barrier is the path's top over that landing, so it leaves out the energy to get away again afterwards. The binding energy is the free atom's and the empty sheet's, less that of the deepest minimum that counts, which needn't lie on the path. A height is over the sheet's middle plane, as that lies about the atom. The solid metal is α-Ga.", "empty_sheet": {"cell": "W27Se53", "unstrained_lattice_constant_A": 3.299, "faces_are_alike": false, "widest_straight_channel_radius_to_the_nuclei_A": 1.81, "cell_moment_muB": {"r²SCAN+rVV10": 0.0, "HSE06+rVV10": 0.0, "rev-vdW-DF2": 0.0, "RPBE": 0.0}, "highest_filled_and_lowest_empty_level_from_the_upper_vacuum_eV": {"r²SCAN+rVV10": [-5.37, -4.03], "HSE06+rVV10": [-5.6, -3.85]}, "about": "This is the lowest form that was found from starts near the plain cut. One whose atoms have hopped to other sites could be lower.", "largest_move_as_the_opening_relaxed_A": 0.21}, "free_atom_moment_muB": {"r²SCAN+rVV10": 1.0, "HSE06+rVV10": 1.0, "rev-vdW-DF2": 1.0, "RPBE": 1.0}, "outcome": "In r²SCAN+rVV10 the cell's moment is 3 μB at the upper landing and 1 at the top, so the barrier assumes that the spin changes freely on the way.", "energies": {"barrier_from_above_eV": {"r²SCAN+rVV10": 4.05, "HSE06+rVV10": 4.24, "rev-vdW-DF2": 3.92, "RPBE": 4.0}, "barrier_from_below_eV": {"r²SCAN+rVV10": 3.24, "HSE06+rVV10": 3.33, "rev-vdW-DF2": 3.46, "RPBE": 3.64}, "binding_energy_eV": {"r²SCAN+rVV10": 2.35, "HSE06+rVV10": 2.55, "rev-vdW-DF2": 1.87, "RPBE": 1.27}, "top_over_the_free_atom_eV": {"r²SCAN+rVV10": 1.7, "HSE06+rVV10": 1.68, "rev-vdW-DF2": 2.05, "RPBE": 2.73}, "deepest_minimum_over_the_solid_metal_eV": {"r²SCAN+rVV10": 0.69}, "top_over_the_solid_metal_eV": {"r²SCAN+rVV10": 4.73}, "deepest_minimum_over_an_adatom_on_the_perfect_sheet_eV": {"r²SCAN+rVV10": -1.42, "HSE06+rVV10": -1.62, "rev-vdW-DF2": -0.91, "RPBE": -0.8}, "top_over_an_adatom_on_the_perfect_sheet_eV": {"r²SCAN+rVV10": 2.63, "HSE06+rVV10": 2.61, "rev-vdW-DF2": 3.01, "RPBE": 3.2}}, "agreement": {"barrier_from_above": "The 4 functionals span 0.32 eV (8% of r²SCAN+rVV10's value), and agree on the sign.", "binding_energy": "The 4 functionals span 1.28 eV (54% of r²SCAN+rVV10's value), and agree on the sign.", "top_over_the_free_atom": "The 4 functionals span 1.05 eV (62% of r²SCAN+rVV10's value), and agree on the sign."}, "rates": {"about": "log₁₀ of the passages a second of an atom at the upper landing, by Arrhenius's law with an assumed, and not calculated, attempt frequency of 10¹³ per second. It leaves out getting away on the far side, and the atom's leaving by easier ways.", "at_100_C": {"r²SCAN+rVV10": -41.7, "HSE06+rVV10": -44.3, "rev-vdW-DF2": -39.9, "RPBE": -41.0, "spread_in_decades": 4.3}, "at_400_C": {"r²SCAN+rVV10": -17.3, "HSE06+rVV10": -18.7, "rev-vdW-DF2": -16.3, "RPBE": -16.9, "spread_in_decades": 2.4}}, "landing_from_above": {"height_A": 1.94, "nearest_neighbours_A": {"W": [2.72, 2.72, 2.72]}, "guest_hirshfeld_moment_muB": 0.85, "guest_bader_charge_e": 0.19, "largest_move_of_a_sheet_atom_A": 0.16, "cell_moment_muB": {"r²SCAN+rVV10": 3.0, "HSE06+rVV10": 3.0, "rev-vdW-DF2": 3.0, "RPBE": 3.0}, "highest_filled_and_lowest_empty_level_from_the_upper_vacuum_eV": {"r²SCAN+rVV10": [-5.21, -4.4], "HSE06+rVV10": [-5.47, -4.25]}}, "landing_from_below": {"height_A": -3.58, "nearest_neighbours_A": {"Se": [2.72, 2.72, 2.76]}, "guest_hirshfeld_moment_muB": 0.0, "guest_bader_charge_e": 0.59, "largest_move_of_a_sheet_atom_A": 0.12, "cell_moment_muB": {"r²SCAN+rVV10": 1.0, "HSE06+rVV10": 1.0, "rev-vdW-DF2": 1.0, "RPBE": 1.0}, "highest_filled_and_lowest_empty_level_from_the_upper_vacuum_eV": {"r²SCAN+rVV10": [-4.55, -3.94], "HSE06+rVV10": [-4.83, -3.78]}}, "top_of_the_path": {"height_A": -0.61, "nearest_neighbours_A": {"Se": [2.24], "W": [2.29, 2.5, 2.6]}, "guest_hirshfeld_moment_muB": 0.03, "guest_bader_charge_e": 0.25, "sheet_bonds_opened": ["Se–W from 2.50 to 4.43 Å"], "largest_move_of_a_sheet_atom_A": 1.04, "cell_moment_muB": {"r²SCAN+rVV10": 1.0, "HSE06+rVV10": 1.0, "rev-vdW-DF2": 1.0, "RPBE": 1.0}, "highest_filled_and_lowest_empty_level_from_the_upper_vacuum_eV": {"r²SCAN+rVV10": [-4.86, -4.46], "HSE06+rVV10": [-5.19, -4.34]}, "energy_of_bending_the_sheet_alone_eV": 5.77}, "path": {"about": "From above to below, in r²SCAN+rVV10, without the finer mesh. Energies count from the landing from above, and the images' include the smearing's entropy.", "steps": [{"minimum_eV": 0.0, "height_A": 1.94, "nearest_neighbours_A": {"W": [2.72, 2.72, 2.72]}}, {"hop": "not climbed, as it looked far lower than the highest"}, {"minimum_eV": 2.44, "height_A": 0.36, "nearest_neighbours_A": {"W": [2.5, 2.51, 2.71], "Se": [2.52]}}, {"hop": "climbed", "top_eV": 4.03, "images_height_A": [0.36, -0.06, -0.61, -1.28, -1.87, -2.03, -2.16, -2.18], "images_eV": [2.44, 2.92, 4.03, 3.78, 3.51, 2.45, 1.83, 1.76], "images_cell_moment_muB": [1.0, 1.0, 1.0, 1.0, 1.0, 1.0, 1.0, 1.0]}, {"minimum_eV": 1.76, "height_A": -2.18, "nearest_neighbours_A": {"Se": [2.16], "W": [2.7, 2.76, 2.76]}}, {"hop": "climbed", "top_eV": 3.74, "images_height_A": [-2.18, -2.18, -2.18, -2.18, -2.19, -2.53, -3.01, -3.3, -3.58], "images_eV": [1.76, 1.76, 2.02, 2.8, 3.46, 3.74, 2.91, 1.46, 0.82], "images_cell_moment_muB": [1.0, 1.0, 1.0, 1.0, 1.0, 1.0, 1.0, 1.0, 1.0]}, {"minimum_eV": 0.82, "height_A": -3.58, "nearest_neighbours_A": {"Se": [2.72, 2.72, 2.76]}}], "crosses_this_far_from_the_axis_A": 0.8, "higher_paths_tops_eV": [4.14]}, "structures": {"about": "Cartesian positions in Å, from r²SCAN+rVV10, of the guest and of 24 of the sheet's atoms about its way.", "cell": [[14.846, 8.572, 0.0], [-14.846, 8.572, 0.0], [0.0, 0.0, 17.0]], "empty": ["W 3.27 -1.89 -0.04", "W 1.53 0.88 -0.10", "Se 3.18 0.00 1.62", "Se 3.28 0.02 -1.70", "W 4.92 0.96 0.00", "W -1.53 0.88 -0.10", "Se 0.00 0.00 -1.87", "W -3.29 3.78 0.00", "Se -1.59 2.75 1.62", "Se -1.66 2.83 -1.70", "W 0.00 3.77 -0.04", "Se 1.59 2.75 1.62", "Se 1.66 2.83 -1.70", "W 3.29 3.78 0.00", "W -1.63 -4.74 0.00", "W -3.27 -1.89 -0.04", "Se -1.59 -2.75 1.62", "Se -1.62 -2.85 -1.70", "W 1.63 -4.74 0.00", "W 0.00 -1.77 -0.10", "Se 1.59 -2.75 1.62", "Se 1.62 -2.85 -1.70", "Se -3.18 0.00 1.62", "Se -3.28 0.02 -1.70"], "landing_from_above": ["Ga 0.00 0.00 1.89", "W 3.28 -1.89 -0.01", "W 1.64 0.95 -0.06", "Se 3.26 0.00 1.65", "Se 3.31 0.00 -1.70", "W 4.94 0.95 0.00", "W -1.64 0.95 -0.06", "Se 0.00 0.00 -1.72", "W -3.29 3.80 0.00", "Se -1.63 2.82 1.65", "Se -1.66 2.87 -1.70", "W 0.00 3.79 -0.01", "Se 1.63 2.82 1.65", "Se 1.66 2.87 -1.70", "W 3.29 3.80 0.00", "W -1.65 -4.75 0.00", "W -3.28 -1.89 -0.01", "Se -1.63 -2.82 1.65", "Se -1.66 -2.87 -1.70", "W 1.65 -4.75 0.00", "W 0.00 -1.89 -0.06", "Se 1.63 -2.82 1.65", "Se 1.66 -2.87 -1.70", "Se -3.26 0.00 1.65", "Se -3.31 0.00 -1.70"], "landing_from_below": ["Ga 1.72 0.96 -3.68", "W 3.25 -1.93 -0.05", "W 1.47 0.95 -0.14", "Se 3.12 0.01 1.56", "Se 3.31 -0.01 -1.69", "W 4.93 0.97 0.00", "W -1.49 0.96 -0.10", "Se -0.06 -0.06 -1.90", "W -3.29 3.80 0.01", "Se -1.58 2.78 1.63", "Se -1.68 2.86 -1.72", "W -0.02 3.80 -0.05", "Se 1.57 2.77 1.60", "Se 1.66 2.90 -1.72", "W 3.30 3.79 0.00", "W -1.64 -4.75 -0.01", "W -3.26 -1.89 -0.03", "Se -1.56 -2.77 1.60", "Se -1.66 -2.89 -1.73", "W 1.64 -4.76 -0.01", "W 0.03 -1.87 -0.16", "Se 1.58 -2.78 1.61", "Se 1.66 -2.91 -1.75", "Se -3.14 0.02 1.60", "Se -3.28 0.03 -1.68"], "top_of_the_path": ["Ga 0.69 0.23 -0.75", "W 3.31 -1.83 0.02", "W 2.33 1.39 0.34", "Se 3.51 -0.08 1.90", "Se 3.48 0.06 -1.59", "W 5.11 0.91 0.10", "W -1.83 0.73 -0.36", "Se -0.60 -0.34 -2.50", "W -3.24 3.75 -0.03", "Se -1.57 2.54 1.49", "Se -1.59 2.83 -1.74", "W 0.08 3.76 0.03", "Se 1.67 3.10 1.95", "Se 1.82 2.97 -1.59", "W 3.33 4.00 0.13", "W -1.72 -4.81 -0.06", "W -3.39 -1.97 -0.18", "Se -1.74 -2.82 1.52", "Se -1.88 -3.10 -1.92", "W 1.61 -4.69 -0.03", "W -0.35 -2.01 -0.37", "Se 1.42 -2.65 1.48", "Se 1.65 -2.82 -1.74", "Se -3.27 -0.10 1.50", "Se -3.58 -0.06 -1.88"]}, "run_times": ["relaxation with r²SCAN+rVV10 in our DFT code (3 atoms): 8 s on 8 vCPUs (AMD EPYC).", "starting structures, relaxed by the learned potential PET-MAD-S 1.6 (80 atoms): 46 s on 4 vCPUs (AMD EPYC).", "r²SCAN+rVV10 relaxations in our DFT code, with searches for lower electronic states, 24 runs (80 to 81 atoms): 137 to 1,810 s each on 16 vCPUs (AMD EPYC, AMD EPYC 9755, Intel Xeon).", "a search for resting places and paths, by the learned potential PET-MAD-S 1.6 (81 atoms): 1,165 s on 8 vCPUs (AMD EPYC).", "r²SCAN+rVV10 climbing elastic band in our DFT code, with a search for lower electronic states at its top, 5 runs (81 atoms): 1,626 to 4,070 s each on 16 vCPUs (Intel Xeon).", "single points in our DFT code, with searches for lower electronic states, by r²SCAN+rVV10, rev-vdW-DF2, RPBE, 6 runs (1 to 81 atoms): 396 to 1,456 s each on 16 vCPUs (AMD EPYC, AMD EPYC 9755, Intel Xeon).", "HSE06+rVV10 single point in our DFT code, started from r²SCAN+rVV10's, with searches for lower electronic states, 4 runs (80 to 81 atoms): 42 to 54 s each on one H100.", "single points in our DFT code, with searches for lower electronic states, by r²SCAN+rVV10 (80 atoms): 333 s on 16 vCPUs (AMD EPYC).", "HSE06+rVV10 single point in our DFT code, started from r²SCAN+rVV10's, with searches for lower electronic states (1 atoms): 32 s on one H200.", "r²SCAN+rVV10 relaxation of the solid metal in our DFT code (4 atoms): 25 s on 8 vCPUs (AMD EPYC)."]}